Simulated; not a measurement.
{"formula": "CuPt2S4", "space_group": "P2/m", "property": "Seebeck coefficient against doping and temperature", "of": {"carriers": "electrons"}, "method": {"name": "Boltzmann equation at a constant relaxation time, on r²SCAN's bands with spin–orbit coupling", "program": "The DFT code and BoltzTraP2 26.3.1", "known_error": "In our tests on 18 doped crystals with gaps under 1 eV in r²SCAN, it missed 76 measured coefficients by 24 μV/K in the median, and nine in ten by under 100."}, "notes": ["BoltzTraP2 interpolated the bands from 520 k-points that symmetry leaves distinct, and misses further points near the edges by about 2 meV.", "The undoped values hang on the gap, and the coefficient above all on the assumption that electrons and holes have the same relaxation time. At 300 K they hold only for a perfect crystal, since a real one's defects can outnumber so few carriers.", "Each mass is that of one parabolic band with as many electrons and the same conductivity or Seebeck coefficient. Those are of the electrons alone, and count the undoped crystal's own among them.", "The values without an axis are for grains of all orientations side by side. In so low a symmetry the axes are the conductivity's principal ones, which are found anew at each doping and temperature.", "While one sign of carrier conducts, the coefficient depends on how the relaxation time changes with energy, and not on its length. The second set of values has scattering in proportion to the density of states, which in doped crystals missed measurements by more, nearly always falling short, and sometimes had the wrong sign.", "Doping only moves the Fermi level in the static crystal's bands, which is crude at 10²¹ per cm³. Phonon drag and polarons are left out, and whether the crystal can be so doped or so heated isn't calculated.", "The remaining notes are on the crystal's structure and ground state.", "r²SCAN puts Cu's and Ag's filled d levels too high, so such a compound's gap is typically 0.6 to 1.1 eV too narrow, and can close."], "caution": "Some of these results are doubtful; see the notes after them.", "values": {"net_doping_per_cm3": [1e+18, 1e+19, 1e+20, 1e+21], "seebeck_coefficient_microvolt_per_K": {"300 K": [-431, -253, -131, -54], "600 K": [-204, -369, -232, -101], "900 K": [-100, -168, -277, -137]}, "seebeck_coefficient_with_scattering_by_density_of_states_microvolt_per_K": {"300 K": [-309, -130, -33, -17], "600 K": [-220, -240, -100, -27], "900 K": [-117, -147, -153, -47]}, "seebeck_coefficient_by_axis_microvolt_per_K": {"best conducting": {"300 K": [-426, -250, -128, -54], "600 K": [20, -388, -229, -101], "900 K": [119, 39, -290, -139]}, "second": {"300 K": [-418, -239, -123, -56], "600 K": [-392, -316, -244, -104], "900 K": [-306, -327, -299, -142]}, "third": {"300 K": [-458, -278, -143, -51], "600 K": [-348, -403, -222, -96], "900 K": [-281, -313, -238, -128]}}, "conductivity_over_relaxation_time_1e18_per_ohm_m_s": {"300 K": [0.074, 0.71, 6.0, 43], "600 K": [0.23, 0.61, 5.2, 39], "900 K": [1.4, 1.5, 4.5, 34]}, "conductivity_over_relaxation_time_by_axis_1e18_per_ohm_m_s": {"best conducting": {"300 K": [0.088, 0.85, 7.0, 49], "600 K": [0.3, 0.69, 6.0, 44], "900 K": [2.0, 2.0, 5.1, 39]}, "second": {"300 K": [0.078, 0.74, 5.5, 45], "600 K": [0.22, 0.59, 4.9, 41], "900 K": [1.2, 1.4, 4.4, 35]}, "third": {"300 K": [0.054, 0.55, 5.5, 37], "600 K": [0.18, 0.54, 4.7, 33], "900 K": [1.1, 1.2, 4.1, 29]}}, "undoped_seebeck_coefficient_microvolt_per_K": {"300 K": -241, "600 K": -125, "900 K": -91}, "undoped_seebeck_coefficient_with_scattering_by_density_of_states_microvolt_per_K": {"300 K": -452, "600 K": -185, "900 K": -113}, "undoped_seebeck_coefficient_by_axis_microvolt_per_K": {"best conducting": {"300 K": 6, "600 K": 113, "900 K": 127}, "second": {"300 K": -531, "600 K": -362, "900 K": -303}, "third": {"300 K": -357, "600 K": -297, "900 K": -277}}, "undoped_conductivity_over_relaxation_time_1e18_per_ohm_m_s": {"300 K": 0.0024, "600 K": 0.22, "900 K": 1.4}, "undoped_conductivity_over_relaxation_time_by_axis_1e18_per_ohm_m_s": {"best conducting": {"300 K": 0.0033, "600 K": 0.3, "900 K": 2.0}, "second": {"300 K": 0.0022, "600 K": 0.19, "900 K": 1.2}, "third": {"300 K": 0.0016, "600 K": 0.16, "900 K": 1.0}}, "undoped_carriers_of_each_sign_per_cm3": {"300 K": 2.2e+16, "600 K": 2.4e+18, "900 K": 1.9e+19}, "fermi_level_above_the_conduction_band_bottom_eV": {"300 K": [-0.05, 0.02, 0.11, 0.27], "600 K": [-0.14, -0.07, 0.06, 0.25], "900 K": [-0.14, -0.12, -0.01, 0.22]}, "conductivity_mass_in_electron_masses": {"300 K": [0.38, 0.4, 0.47, 0.65], "600 K": [0.5, 0.5, 0.54, 0.71], "900 K": [0.63, 0.63, 0.66, 0.82]}, "seebeck_mass_in_electron_masses": {"300 K": [0.62, 0.7, 1.1, 1.8], "600 K": [1.1, 1.2, 1.4, 1.8], "900 K": [1.5, 1.5, 1.6, 1.8]}, "highest_power_factor_over_relaxation_time_1e10_W_per_m_K2_s": {"300 K": 15, "600 K": 42, "900 K": 65}, "doping_at_that_power_factor_per_cm3": {"300 K": 4e+20, "600 K": 6e+20, "900 K": 8e+20}, "seebeck_coefficient_at_that_power_factor_microvolt_per_K": {"300 K": -83, "600 K": -124, "900 K": -151}, "with_a_coefficient_of_at_least_100_microvolt_per_K": {"highest_power_factor_over_relaxation_time_1e10_W_per_m_K2_s": {"300 K": 14}, "doping_at_that_power_factor_per_cm3": {"300 K": 3e+20}, "seebeck_coefficient_at_that_power_factor_microvolt_per_K": {"300 K": -101}}, "gap_of_these_bands_eV": 0.33}, "structure": {"cell": {"a": 6.23, "b": 6.931, "c": 6.417, "beta": 115.22}, "sites": [["Cu", "2m", 0.1612, 0, 0.3577], ["Pt", "1b", 0, 0.5, 0], ["Pt", "1h", 0.5, 0.5, 0.5], ["Pt", "2j", 0.5, 0.2484, 0], ["S", "2m", 0.2468, 0, 0.755], ["S", "2n", 0.2366, 0.5, 0.783], ["S", "4o", 0.2834, 0.2676, 0.2308]], "relaxed_in": "r²SCAN", "starting_structure": "a calculated one from the Materials Project"}, "ground_state": {"method": "r²SCAN", "program": "dft", "energy_above_hull_meV_per_atom": 0, "magnetic_order": "none"}, "notes_on_the_results": {"notes": ["The undoped crystal's own electrons and holes change the coefficient by 10 μV/K or more up to 10¹⁹ per cm³ at 600 K and up to 10²⁰ at 900 K, and the second set's often at heavier doping and lower temperature too. Those values hang on the gap, and on giving electrons and holes the same relaxation time. r²SCAN usually makes a gap too narrow. HSE06 gives these bands a gap of 0.98 eV.", "The bands have a gap of 0.33 eV, against a gap of 0.26 eV without spin–orbit coupling.", "Within 0.3 eV of their bottom, the conduction bands have minima at the zone-boundary point k = (0.5, 0, −0.5) (one valley), at a point near k = (0.29, 0.5, 0.25) (2 valleys, 0.05 eV higher), at Γ (one valley, 0.15 eV higher) and at a point near k = (0.24, 0.5, 0.25) (2 valleys, 0.15 eV higher). Here k is in the reciprocal axes of the conventional cell. Valleys with a barrier of under 15 meV between them count as one.", "The highest power factor is sought among the dopings of 10¹⁷ to 10²¹ per cm³ that give the coefficient the carriers' own sign, and leave the Fermi level within 0.5 eV of the gap. At 300 K its coefficient is under 100 μV/K in size, so the carriers' own conduction of heat would leave a poor thermoelectric."]}, "run_times": {"this_property": ["r²SCAN+SOC single point with band energies, 5 runs (14 atoms, 72 k-points): from 30 s (bands at 55 k-points) to 57 s (bands at 131 k-points) on 16 vCPUs (AMD EPYC), summing to 3.9 min.", "BoltzTraP2, band interpolation and Boltzmann transport (14 atoms, 12 bands, 520 irreducible k-points): 6 s on 4 vCPUs (AMD EPYC).", "BoltzTraP2, band interpolation and search for valleys (14 atoms, 12 bands, 520 irreducible k-points): 3 s on 4 vCPUs (AMD EPYC).", "Together these used 63 vCPU-minutes."]}}